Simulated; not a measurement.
{"formula": "GaPSe2S2", "space_group": "P1", "property": "large polarons", "method": {"name": "r²SCAN+rVV10, by Fröhlich's model and Feynman's solution of it, from the band masses, the Born charges and the vibrations at Γ, with the response to a field in r²SCAN", "program": "dft", "known_error": "In our tests on six simple semiconductors and halides, the electrons' coupling lay within 20% of the value that follows from measurements in five (listed by Devreese, arXiv:cond-mat/0004497) and was half of it in CuCl (whose measured phonon we took from memory), and holes, edges of d or f bands and compounds of Pb, Bi or Po weren't tested."}, "notes": ["Spin–orbit coupling is left out. Where an edge is made of the levels of Se, other than s levels, it can change that carrier's mass severalfold, and the other values change with the mass.", "Masses are in electron masses, at the polar phonons' energy from each band edge, and α is the Fröhlich coupling. The model leaves out short-range forces, which can trap a carrier whatever its α.", "Here k is in the reciprocal vectors of the cell that is given.", "The remaining notes are on the crystal's structure and ground state.", "The gap in r²SCAN+rVV10 is typically 20 to 30% too narrow, by our tests."], "values": {"electron_frohlich_coupling": 1.02, "electron_polaron_binding_meV": 32, "electron_polaron_mass_m_e": 0.97, "hole_frohlich_coupling": null, "hole_polaron_binding_meV": null, "hole_polaron_mass_m_e": null, "mean_longitudinal_polar_phonon_meV": 31}, "structure": {"cell": {"a": 5.628, "b": 5.631, "c": 5.941, "alpha": 117, "beta": 117.19, "gamma": 90.33}, "sites": [["Ga", "1a", 0, 0, 0], ["P", "1a", 0.2349, 0.7563, 0.4998], ["Se", "1a", 0.3641, 0.4119, 0.2489], ["Se", "1a", 0.5903, 0.123, 0.7521], ["S", "1a", 0.1395, 0.6455, 0.7394], ["S", "1a", 0.897, 0.8554, 0.2585]], "relaxed_in": "r²SCAN+rVV10", "starting_structure": "a calculated one from the Open Quantum Materials Database"}, "ground_state": {"method": "r²SCAN+rVV10", "program": "dft", "energy_above_hull_meV_per_atom": 2, "magnetic_order": "none"}, "notes_on_the_results": {"notes": ["ε∞ is 6.01 and ε₀ is 8.73, and 1/ε∞ − 1/ε₀, as a mean over directions, is 0.0515. The longitudinal polar modes that screen most lie between 10 and 66 meV. One mean stands for them only roughly.", "Electrons, at the zone-boundary point k = (0, 0, 0.5): the conductivity mass is 0.80, and α uses ⟨√m⟩² = 0.82. Summed over the polar modes, α is 1.02, and with a mean phonon of 31 meV the length √(ħ/2mω) is 12.1 Å. The polaron is bound by 32.4 meV, and its mass is 0.97.", "Holes, at the zone-boundary point k = (0.5, −0.5, 0): the conductivity mass is 0.71, and α uses ⟨√m⟩² = 0.78. Summed over the polar modes, α is 1.00, and with a mean phonon of 31 meV the length √(ħ/2mω) is 12.5 Å. The polaron is bound by 31.7 meV, and its mass is 0.87. With the band's anisotropy, the coupling is taken to add to the polaron's mass as α = 1.12 would in a round band. By direction and band, the masses run from about 0.45 to 2.0 or more, so one mass stands for them only roughly. None of these numbers for the holes counts as a value, since in r²SCAN+rVV10 another valley at the zone-boundary point k = (0.5, 0.5, −0.5), or a flat stretch of the band, lies within 0.05 eV of their edge, and the model leaves that out."]}, "run_times": {"this_property": ["r²SCAN+rVV10 finite-difference Γ-point phonons with their ground state (6 atoms, 120 k-points): 2.1 min on 16 vCPUs (Intel Xeon).", "r²SCAN DFPT permittivity and Born charges with their ground state (6 atoms, 120 k-points, further k-points of its own for the field's response): 19 s on 16 vCPUs (Intel Xeon).", "r²SCAN+rVV10 single point with band energies, 2 runs (6 atoms, 4×4×4 k-mesh, bands at 189 k-points): 17 to 18 s each on 16 vCPUs (Intel Xeon).", "r²SCAN+rVV10 single point with band energies, 3 runs (6 atoms, 4×4×4 k-mesh): from 20 s (bands at 37 k-points) to 24 s (bands at 59 k-points) on 4 vCPUs (Intel Xeon), summing to 65 s.", "Together these used 52 vCPU-minutes."]}}